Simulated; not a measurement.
{"formula": "CaLa2InC", "space_group": "P4/mmm", "property": "plasma frequency and Fermi velocity", "method": {"name": "r²SCAN", "program": "The DFT code and BoltzTraP2 26.3.1", "known_error": "In our tests on 28 metals, its plasma frequencies missed the measured ones by 13% in the median and were mostly too high, most of all in the magnets Fe and FeSn, at 1.7 and 2.6 times the measured."}, "notes": ["BoltzTraP2 interpolated the bands from 360 irreducible k-points. The sums over the Fermi surface are at 300 K, without spin–orbit coupling. The plasma frequency is Drude's, unscreened. All electrons are taken to have one mean free path λ, which isn't calculated. Correlations that make electrons heavier are left out."], "structure": {"cell": {"a": 5.201, "c": 5.122}, "sites": [["Ca", "1a", 0, 0, 0], ["La", "2e", 0, 0.5, 0.5], ["In", "1c", 0.5, 0.5, 0], ["C", "1b", 0, 0, 0.5]], "relaxed_in": "r²SCAN", "starting_structure": "a calculated one from the Alexandria database"}, "values": {"plasma_frequency_eV": 3.16, "rms_fermi_velocity_1e5_m_per_s": 3.24, "resistivity_times_mean_free_path_1e-16_ohm_m2": 17.1, "lowest_plasma_frequency_eV": 3.01, "highest_plasma_frequency_eV": 3.23, "resistivity_times_mean_free_path_along_best_axis_1e-16_ohm_m2": 17.0, "resistivity_times_mean_free_path_along_worst_axis_1e-16_ohm_m2": 17.2}, "ground_state": {"method": "r²SCAN", "program": "dft", "energy_above_hull_meV_per_atom": 89, "magnetic_order": "none"}, "notes_on_the_results": {"notes": ["The plasma frequency is 3.23 eV in the ab plane and 3.01 along c, with a root mean square of 3.16. On their own k-mesh, these sums have 1.01 states per eV and atom at the Fermi level.", "The resistivity times λ is 17.0 × 10⁻¹⁶ Ω m² in the ab plane and 17.2 along c, with a harmonic mean of 17.1."]}, "run_times": {"this_property": ["r²SCAN single point with band energies, 2 runs (5 atoms, 320 k-points): 22 s (bands at 70 k-points) and 27 s (bands at 150 k-points) on 4 vCPUs (Intel Xeon).", "r²SCAN single point with band energies, 3 runs (5 atoms, 320 k-points): from 5 s (bands at 320 k-points) to 6 s (bands at 360 k-points) on 16 vCPUs (AMD EPYC), summing to 17 s.", "BoltzTraP2, band interpolation and Boltzmann transport, 3 runs (5 atoms, 7 bands): from 4 s (70 irreducible k-points) to 6 s (360 irreducible k-points) on 4 vCPUs (AMD EPYC), summing to 14 s.", "Together these used 8.7 vCPU-minutes."]}}